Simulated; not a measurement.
{"material": "β-Ga₂O₃/β-AlGaO₃ on β-Al₀.₇₅Ga₁.₂₅O₃(001)", "family": "junctions of β-Ga₂O₃'s alloys", "design": {"substrate": "beta-Al0.75Ga1.25O3", "face": "001", "first": "beta-Ga2O3", "second": "beta-AlGaO3"}, "junction": "β-Ga₂O₃/β-AlGaO₃ on β-Al₀.₇₅Ga₁.₂₅O₃(001)", "structure": "β-gallia", "substrate": "β-Al₀.₇₅Ga₁.₂₅O₃", "face": "(001)", "method": {"program": "dft", "version": "0.2.0 for most permittivities and relaxations of superlattices", "settings": "PAW at 520 eV. Each layer is relaxed in r²SCAN as a strained bulk crystal. Its band edges are those of a dielectric-dependent hybrid, which is PBE0 with its share of exact exchange set once to the inverse of the layer's electronic permittivity in r²SCAN. r²SCAN adds the shifts from a finer k-mesh and from spin–orbit coupling. The potentials at the atoms of an r²SCAN superlattice line up the two layers, whose middles are held while the interfaces relax, and the barriers are the mean of its two interfaces'."}, "check_against_measurements": {"summary": "The barrier for electrons was compared with 10 measured junctions of β-(Al,Ga)₂O₃ on β-Ga₂O₃ (Bhuiyan et al., 2020, 2021 and 2023; Wakabayashi et al., 2018), each a valence offset from photoemission plus measured gaps, with up to 52% Al, which was rounded to eighths. Its mean error was 0.07 eV in a value and 0.12 eV in a change between two junctions, but nine of the ten come from one laboratory and are uncertain by 0.15 to 0.2 eV, and four are on (100), which isn't offered here since its calculated value depends by up to 0.2 eV on where the alloy's cell is cut. The barrier for holes, on which the type of alignment rests, failed its check, and the face's effect, alloys with In or more Al, other substrates and the gaps are unchecked.", "properties": {"barrier for electrons": {"bar": "met", "least_change_taken_as_resolved": "0.2 eV"}}, "failed": {"barrier for holes": "an error in a change of 0.133 eV, against a bar of 0.06 and 0.125 for predicting no change"}}, "warnings": "An alloy is one small ordered cell, the interfaces are undoped, and the atoms don't vibrate. Whether a layer could be grown, or would relax its strain, separate or take another structure, is untested.", "definitions": "The barrier for electrons is the second layer's conduction edge less the first's, and that for holes is the first's valence edge less the second's. Of the four methods, the last is the result, and the only one that the check against measurements speaks of. The substrate only sets the lattice in the plane. Strain is positive under tension, against a lattice that in an alloy is interpolated linearly between calculated ones.", "barriers_from_the_first_layer_into_the_second_eV": {"r²SCAN": {"electrons": 0.876, "holes": -0.151}, "HSE06": {"electrons": 0.834, "holes": -0.126}, "dielectric-dependent hybrid": {"electrons": 0.967, "holes": 0.099}, "that hybrid with spin–orbit coupling": {"electrons": 0.967, "holes": 0.099}}, "calculated_alignment": "between straddling and staggered, as one barrier is under 0.1 eV", "layers": [{"material": "β-Ga₂O₃", "is_an_ordered_model_of_an_alloy": false, "strains_along_the_cell_vectors_in_the_plane_percent": [-1.37, -1.58], "principal_strains_in_the_plane_percent": [-1.58, -1.37], "strain_along_the_growth_percent": 0.97, "mean_bonds_A": {"Ga–O": 1.984, "Ga–O in tetrahedra": 1.837}, "electronic_permittivity_r2scan": 3.76, "share_of_exact_exchange": 0.266, "orbitals_of_the_edges_r2scan": {"valence": {"O 2p": 0.986, "Ga 3d": 0.007}, "conduction": {"O 2s": 0.322, "O 2p": 0.009, "Ga 4s": 0.651, "Ga 4p": 0.017}}, "gap_eV": {"r²SCAN": 3.164, "HSE06": 4.322, "dielectric-dependent hybrid": 5.209, "that hybrid with spin–orbit coupling": 5.21}, "structure_before_relaxing_A": {"symbols": ["O", "O", "O", "O", "O", "O", "O", "O", "O", "O", "O", "O", "Ga", "Ga", "Ga", "Ga", "Ga", "Ga", "Ga", "Ga"], "cell": [[12.086, 0.0, 0.0], [0.0, 2.991, 0.0], [-1.399046, 0.0, 5.691607]], "positions": [[1.840295, 0.0, 0.626077], [7.883295, 1.4955, 0.626077], [5.635101, 0.0, 1.462743], [11.678101, 1.4955, 1.462743], [9.383739, 0.0, 2.487232], [3.340739, 1.4955, 2.487232], [1.303215, 0.0, 3.204375], [7.346215, 1.4955, 3.204375], [5.051853, 0.0, 4.228864], [-0.991147, 1.4955, 4.228864], [8.846659, 0.0, 5.06553], [2.803659, 1.4955, 5.06553], [7.53746, 0.0, 1.787165], [1.49446, 1.4955, 1.787165], [3.149494, 0.0, 3.904442], [9.192494, 1.4955, 3.904442], [10.711456, 0.0, 1.166779], [4.668456, 1.4955, 1.166779], [-0.024502, 0.0, 4.524828], [6.018498, 1.4955, 4.524828]]}, "structure_after_relaxing_A": {"symbols": ["O", "O", "O", "O", "O", "O", "O", "O", "O", "O", "O", "O", "Ga", "Ga", "Ga", "Ga", "Ga", "Ga", "Ga", "Ga"], "cell": [[12.086, 0.0, 0.0], [0.0, 2.991, 0.0], [-1.382081, 0.0, 5.695658]], "positions": [[1.874314, 0.0, 0.633023], [7.917314, 1.4955, 0.633023], [5.635265, 0.0, 1.439405], [11.678265, 1.4955, 1.439405], [9.398307, -0.0, 2.49823], [3.355307, 1.4955, 2.49823], [1.305612, 0.0, 3.197428], [7.348612, 1.4955, 3.197428], [5.068653, -0.0, 4.256253], [-0.974347, 1.4955, 4.256253], [8.829605, -0.0, 5.062635], [2.786605, 1.4955, 5.062635], [7.519943, -0.0, 1.80161], [1.476943, 1.4955, 1.80161], [3.183976, 0.0, 3.894048], [9.226976, 1.4955, 3.894048], [10.671708, 0.0, 1.14091], [4.628708, 1.4955, 1.14091], [0.03221, 0.0, 4.554748], [6.07521, 1.4955, 4.554748]]}}, {"material": "β-AlGaO₃", "is_an_ordered_model_of_an_alloy": true, "strains_along_the_cell_vectors_in_the_plane_percent": [0.46, 0.57], "principal_strains_in_the_plane_percent": [0.46, 0.57], "strain_along_the_growth_percent": -0.46, "mean_bonds_A": {"Al–O": 1.936, "Ga–O in tetrahedra": 1.845}, "electronic_permittivity_r2scan": 3.35, "share_of_exact_exchange": 0.299, "orbitals_of_the_edges_r2scan": {"valence": {"O 2p": 0.981, "Ga 4p": 0.008}, "conduction": {"O 2s": 0.309, "O 2p": 0.057, "Al 3s": 0.2, "Ga 4s": 0.427, "Ga 4p": 0.006}}, "gap_eV": {"r²SCAN": 3.889, "HSE06": 5.031, "dielectric-dependent hybrid": 6.276, "that hybrid with spin–orbit coupling": 6.276}, "structure_before_relaxing_A": {"symbols": ["O", "O", "O", "O", "O", "O", "O", "O", "O", "O", "O", "O", "Al", "Al", "Al", "Al", "Ga", "Ga", "Ga", "Ga"], "cell": [[12.086, 0.0, 0.0], [0.0, 2.991, 0.0], [-1.371243, 0.0, 5.528932]], "positions": [[1.843353, 0.0, 0.608183], [7.886353, 1.4955, 0.608183], [5.642247, 0.0, 1.420936], [11.685247, 1.4955, 1.420936], [9.395889, 0.0, 2.416144], [3.352889, 1.4955, 2.416144], [1.318868, 0.0, 3.112789], [7.361868, 1.4955, 3.112789], [5.072511, 0.0, 4.107997], [-0.970489, 1.4955, 4.107997], [8.871404, 0.0, 4.92075], [2.828404, 1.4955, 4.92075], [7.54619, 0.0, 1.736085], [1.50319, 1.4955, 1.736085], [3.168568, 0.0, 3.792848], [9.211568, 1.4955, 3.792848], [10.717155, 0.0, 1.133431], [4.674155, 1.4955, 1.133431], [-0.002398, 0.0, 4.395501], [6.040602, 1.4955, 4.395501]]}, "structure_after_relaxing_A": {"symbols": ["O", "O", "O", "O", "O", "O", "O", "O", "O", "O", "O", "O", "Al", "Al", "Al", "Al", "Ga", "Ga", "Ga", "Ga"], "cell": [[12.086, 0.0, 0.0], [0.0, 2.991, 0.0], [-1.420311, 0.0, 5.520231]], "positions": [[1.80554, -0.0, 0.643355], [7.84854, 1.4955, 0.643355], [5.692156, -0.0, 1.438865], [11.735156, 1.4955, 1.438865], [9.341195, 0.0, 2.414107], [3.298195, 1.4955, 2.414107], [1.324493, -0.0, 3.106124], [7.367493, 1.4955, 3.106124], [4.973532, 0.0, 4.081366], [-1.069468, 1.4955, 4.081366], [8.860149, -0.0, 4.876876], [2.817149, 1.4955, 4.876876], [7.528324, -0.0, 1.751416], [1.485324, 1.4955, 1.751416], [3.137364, -0.0, 3.768815], [9.180364, 1.4955, 3.768815], [10.710495, -0.0, 1.135362], [4.667495, 1.4955, 1.135362], [-0.044806, -0.0, 4.384868], [5.998194, 1.4955, 4.384868]]}}], "superlattice": {"thicknesses_A": {"β-AlGaO₃": 13.8, "β-Ga₂O₃": 14.2}, "atoms_held": [1, 4, 7, 10, 13, 16, 19, 21, 23, 25, 26, 28, 31, 34, 37, 39, 41, 44, 46, 48, 51, 53, 54, 56, 58, 60, 63, 66, 69, 72, 75, 78, 80, 82, 85, 88, 91, 93, 95, 98], "structure_before_relaxing_A": {"symbols": ["O", "O", "O", "O", "O", "O", "O", "O", "O", "O", "O", "O", "O", "O", "O", "O", "O", "O", "O", "O", "O", "O", "O", "O", "O", "O", "O", "O", "O", "O", "Al", "Al", "Al", "Al", "Al", "Al", "Al", "Al", "Al", "Al", "Ga", "Ga", "Ga", "Ga", "Ga", "Ga", "Ga", "Ga", "Ga", "Ga", "O", "O", "O", "O", "O", "O", "O", "O", "O", "O", "O", "O", "O", "O", "O", "O", "O", "O", "O", "O", "O", "O", "O", "O", "O", "O", "O", "O", "O", "O", "Ga", "Ga", "Ga", "Ga", "Ga", "Ga", "Ga", "Ga", "Ga", "Ga", "Ga", "Ga", "Ga", "Ga", "Ga", "Ga", "Ga", "Ga", "Ga", "Ga"], "cell": [[12.086, 0.0, 0.0], [0.0, 2.991, 0.0], [5.08002, 0.0, 28.039722]], "positions": [[1.80554, 0.0, 0.643355], [12.471229, 0.0, 6.163586], [11.050918, 0.0, 11.683817], [7.84854, 1.4955, 0.643355], [6.428229, 1.4955, 6.163586], [5.007918, 1.4955, 11.683817], [5.692156, 0.0, 1.438865], [4.271845, 0.0, 6.959096], [2.851534, 0.0, 12.479327], [11.735156, 1.4955, 1.438865], [10.314845, 1.4955, 6.959096], [8.894534, 1.4955, 12.479327], [9.341195, 0.0, 2.414107], [7.920884, 0.0, 7.934338], [6.500573, 0.0, 13.454569], [3.298195, 1.4955, 2.414107], [1.877884, 1.4955, 7.934338], [12.543573, 1.4955, 13.454569], [1.324493, 0.0, 3.106124], [11.990182, 0.0, 8.626355], [7.367493, 1.4955, 3.106124], [5.947182, 1.4955, 8.626355], [4.973532, 0.0, 4.081366], [3.553221, 0.0, 9.601597], [11.016532, 1.4955, 4.081366], [9.596221, 1.4955, 9.601597], [8.860149, 0.0, 4.876876], [7.439838, 0.0, 10.397107], [2.817149, 1.4955, 4.876876], [13.482838, 1.4955, 10.397107], [7.528324, 0.0, 1.751416], [6.108013, 0.0, 7.271647], [4.687702, 0.0, 12.791878], [1.485324, 1.4955, 1.751416], [12.151013, 1.4955, 7.271647], [10.730702, 1.4955, 12.791878], [3.137364, 0.0, 3.768815], [1.717053, 0.0, 9.289046], [9.180364, 1.4955, 3.768815], [7.760053, 1.4955, 9.289046], [10.710495, 0.0, 1.135362], [9.290184, 0.0, 6.655593], [7.869873, 0.0, 12.175824], [4.667495, 1.4955, 1.135362], [3.247184, 1.4955, 6.655593], [13.912873, 1.4955, 12.175824], [12.041194, 0.0, 4.384868], [10.620883, 0.0, 9.905099], [5.998194, 1.4955, 4.384868], [4.577883, 1.4955, 9.905099], [9.718496, 0.0, 17.28143], [8.336415, 0.0, 22.977088], [3.675496, 1.4955, 17.28143], [14.379415, 1.4955, 22.977088], [13.479447, 0.0, 18.087812], [12.097366, 0.0, 23.783469], [7.436447, 1.4955, 18.087812], [6.054366, 1.4955, 23.783469], [5.156489, 0.0, 19.146636], [15.860408, 0.0, 24.842294], [11.199489, 1.4955, 19.146636], [9.817408, 1.4955, 24.842294], [10.531875, 0.0, 14.150176], [9.149794, 0.0, 19.845834], [7.767713, 0.0, 25.541492], [4.488875, 1.4955, 14.150176], [15.192794, 1.4955, 19.845834], [13.810713, 1.4955, 25.541492], [14.294916, 0.0, 15.209002], [12.912835, 0.0, 20.90466], [11.530754, 0.0, 26.600318], [8.251916, 1.4955, 15.209002], [6.869835, 1.4955, 20.90466], [5.487754, 1.4955, 26.600318], [5.969868, 0.0, 16.015383], [4.587787, 0.0, 21.711042], [15.291706, 0.0, 27.4067], [12.012868, 1.4955, 16.015383], [10.630787, 1.4955, 21.711042], [9.248706, 1.4955, 27.4067], [15.364125, 0.0, 18.450017], [13.982044, 0.0, 24.145674], [9.321125, 1.4955, 18.450017], [7.939044, 1.4955, 24.145674], [12.410239, 0.0, 14.846796], [11.028158, 0.0, 20.542454], [9.646077, 0.0, 26.238112], [6.367239, 1.4955, 14.846796], [4.985158, 1.4955, 20.542454], [15.689077, 1.4955, 26.238112], [6.42989, 0.0, 17.789316], [5.047809, 0.0, 23.484974], [12.47289, 1.4955, 17.789316], [11.090809, 1.4955, 23.484974], [9.258473, 0.0, 15.507496], [7.876392, 0.0, 21.203154], [6.494311, 0.0, 26.898812], [3.215473, 1.4955, 15.507496], [13.919392, 1.4955, 21.203154], [12.537311, 1.4955, 26.898812]]}, "structure_after_relaxing_A": {"symbols": ["O", "O", "O", "O", "O", "O", "O", "O", "O", "O", "O", "O", "O", "O", "O", "O", "O", "O", "O", "O", "O", "O", "O", "O", "O", "O", "O", "O", "O", "O", "Al", "Al", "Al", "Al", "Al", "Al", "Al", "Al", "Al", "Al", "Ga", "Ga", "Ga", "Ga", "Ga", "Ga", "Ga", "Ga", "Ga", "Ga", "O", "O", "O", "O", "O", "O", "O", "O", "O", "O", "O", "O", "O", "O", "O", "O", "O", "O", "O", "O", "O", "O", "O", "O", "O", "O", "O", "O", "O", "O", "Ga", "Ga", "Ga", "Ga", "Ga", "Ga", "Ga", "Ga", "Ga", "Ga", "Ga", "Ga", "Ga", "Ga", "Ga", "Ga", "Ga", "Ga", "Ga", "Ga"], "cell": [[12.086, 0.0, 0.0], [0.0, 2.991, 0.0], [5.08002, 0.0, 28.039722]], "positions": [[1.812278, 0.0, 0.646058], [12.471229, 0.0, 6.163586], [11.041918, 0.0, 11.688119], [7.855278, 1.4955, 0.646058], [6.428229, 1.4955, 6.163586], [4.998918, 1.4955, 11.688119], [5.693334, 0.0, 1.424671], [4.271845, 0.0, 6.959096], [2.842924, 0.0, 12.491237], [11.736334, 1.4955, 1.424671], [10.314845, 1.4955, 6.959096], [8.885924, 1.4955, 12.491237], [9.342485, 0.0, 2.41759], [7.920884, 0.0, 7.934338], [6.503691, 0.0, 13.441233], [3.299485, 1.4955, 2.41759], [1.877884, 1.4955, 7.934338], [12.546691, 1.4955, 13.441233], [1.322829, 0.0, 3.104286], [11.990182, 0.0, 8.626355], [7.365829, 1.4955, 3.104286], [5.947182, 1.4955, 8.626355], [4.974422, 0.0, 4.077463], [3.553221, 0.0, 9.601597], [11.017422, 1.4955, 4.077463], [9.596221, 1.4955, 9.601597], [8.860149, 0.0, 4.876876], [7.439683, 0.0, 10.395304], [2.817149, 1.4955, 4.876876], [13.482683, 1.4955, 10.395304], [7.530771, 0.0, 1.748047], [6.108013, 0.0, 7.271647], [4.677551, 0.0, 12.799949], [1.487771, 1.4955, 1.748047], [12.151013, 1.4955, 7.271647], [10.720551, 1.4955, 12.799949], [3.136826, 0.0, 3.768948], [1.717053, 0.0, 9.289046], [9.179826, 1.4955, 3.768948], [7.760053, 1.4955, 9.289046], [10.708455, 0.0, 1.137186], [9.290184, 0.0, 6.655593], [7.874771, 0.0, 12.172354], [4.665455, 1.4955, 1.137186], [3.247184, 1.4955, 6.655593], [13.917771, 1.4955, 12.172354], [12.041194, 0.0, 4.384868], [10.621725, 0.0, 9.907352], [5.998194, 1.4955, 4.384868], [4.578725, 1.4955, 9.907352], [9.718822, 0.0, 17.279945], [8.336415, 0.0, 22.977088], [3.675822, 1.4955, 17.279945], [14.379415, 1.4955, 22.977088], [13.479447, 0.0, 18.087812], [12.09839, 0.0, 23.780087], [7.436447, 1.4955, 18.087812], [6.05539, 1.4955, 23.780087], [5.156489, 0.0, 19.146636], [15.858779, 0.0, 24.84012], [11.199489, 1.4955, 19.146636], [9.815779, 1.4955, 24.84012], [10.537416, 0.0, 14.138899], [9.149794, 0.0, 19.845834], [7.769924, 0.0, 25.545852], [4.494416, 1.4955, 14.138899], [15.192794, 1.4955, 19.845834], [13.812924, 1.4955, 25.545852], [14.290347, 0.0, 15.21917], [12.912835, 0.0, 20.90466], [11.532306, 0.0, 26.583176], [8.247347, 1.4955, 15.21917], [6.869835, 1.4955, 20.90466], [5.489306, 1.4955, 26.583176], [5.964994, 0.0, 16.019297], [4.587787, 0.0, 21.711042], [15.300032, 0.0, 27.410914], [12.007994, 1.4955, 16.019297], [10.630787, 1.4955, 21.711042], [9.257032, 1.4955, 27.410914], [15.364125, 0.0, 18.450017], [13.981715, 0.0, 24.146237], [9.321125, 1.4955, 18.450017], [7.938715, 1.4955, 24.146237], [12.405131, 0.0, 14.855018], [11.028158, 0.0, 20.542454], [9.648205, 0.0, 26.235513], [6.362131, 1.4955, 14.855018], [4.985158, 1.4955, 20.542454], [15.691205, 1.4955, 26.235513], [6.430689, 0.0, 17.79199], [5.047809, 0.0, 23.484974], [12.473689, 1.4955, 17.79199], [11.090809, 1.4955, 23.484974], [9.266315, 0.0, 15.50322], [7.876392, 0.0, 21.203154], [6.491673, 0.0, 26.900168], [3.223315, 1.4955, 15.50322], [13.919392, 1.4955, 21.203154], [12.534673, 1.4955, 26.900168]]}}, "run_times": ["r²SCAN relaxation of a strained layer in the DFT code, 2 runs (20 atoms): 24 to 34 s each on 16 vCPUs (AMD EPYC, Intel Xeon).", "r²SCAN bands and permittivity of a strained layer in the DFT code, 2 runs (20 atoms): 61 to 67 s each on 16 vCPUs (AMD EPYC).", "r²SCAN, HSE06, dielectric-dependent hybrid and spin–orbit levels of a strained layer in the DFT code, 2 runs (20 atoms): 63 to 66 s each on 16 vCPUs (AMD EPYC).", "r²SCAN relaxation of the superlattice (100 atoms): 153 s on 16 vCPUs (Intel Xeon)."]}